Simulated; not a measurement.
{"formula": "Sr2Au2Bi", "space_group": "Immm", "property": "Mössbauer parameters", "of": {"nucleus": "197Au"}, "method": {"name": "r²SCAN+rVV10", "program": "our DFT code", "known_error": "Those of linear gold(I) were 11 to 38% too small, and those of square-planar gold(III) up to 1.9 mm/s off, most of all where the measured one is near zero."}, "notes": ["Spin–orbit coupling is left out, which can move the gradients at and beside Au and Bi. In our tests it moved some heavy elements' by next to nothing, and Bi's in Bi₂Se₃ by over half.", "The line was fitted to shifts from −1.47 to +2.45 mm/s, so one outside that range may be further off."], "structure": {"cell": {"a": 4.745, "b": 6.776, "c": 8.718}, "sites": [["Sr", "4i", 0, 0, 0.2899], ["Au", "4g", 0, 0.2976, 0], ["Bi", "2b", 0, 0.5, 0.5]], "relaxed_in": "r²SCAN+rVV10", "starting_structure": "a calculated one from the Alexandria database"}, "values": {"sites": {"Au": {"isomer_shift_mm_per_s": null, "quadrupole_splitting_mm_per_s": 3.84, "Vzz_1e21_V_per_m2": 34.8, "asymmetry": 0.49, "Vzz_axis": "along c"}}}, "ground_state": {"method": "r²SCAN+rVV10", "program": "our DFT code", "energy_above_hull_meV_per_atom": 69, "magnetic_order": "none"}, "repeats": [{"of": "a Mössbauer calculation", "report": ["Where the record gives no value, any figure that this repeat has for it isn't a value either.", "Mössbauer parameters of ¹⁹⁷Au, by VASP in r²SCAN+rVV10, for the crystal at rest and without moments. Every atom is held where it was in our DFT code's calculation of the quadrupole splitting.", "Au: quadrupole splitting +3.86 mm/s, from Vzz = +34.9 along c and η = 0.51.", "The isomer shift isn't repeated, since VASP gives no density at a nucleus.", "Vzz is in 10²¹ V/m², and the splitting is for Q = +547 mb.", "Spin–orbit coupling is left out, which can move the gradients at and beside Au and Bi.", "The number of sites follows from the structure, which the repeat holds, so it isn't checked.", "In our repeats of about 150 crystals, VASP's gradients of over 10²¹ V/m² at Os to Hg differed in size from those of our DFT code by a median 19%, and were the larger four times in five."]}], "notes_on_the_results": {"notes": ["The parameters are for atoms at rest. Velocities are for the γ ray of 77.3 keV. The splitting has the sign of eQVzz, for the ground level's tabulated quadrupole moment Q of +547 mb (Stone, IAEA, INDC(NDS)-0833, 2021).", "At Au the isomer shift comes out as +5.79 mm/s.", "By Löwdin's projections in our DFT code, Au's d orbitals hold 9.70 electrons, and dxy + dx²−y² − (dxz + dyz)/2 − dz² is 0.00, with z along the axis of Vzz. These counts move charge from anions to cations, so they compare only between sites with like neighbours, and to about 0.03 electron. A positive imbalance makes Vzz more positive, but uneven p orbitals, which aren't counted, often outweigh it.", "The isomer shift is against a source in Pt, from the density at the nucleus by a straight line that is fitted to the measured shifts of 12 sites. It misses those by nearly a fifth of their range, so the shift isn't given as a value.", "The remaining notes are on the crystal's structure and ground state.", "Another structure of this formula, one from OQMD in space group Cmmm, lies 57 meV per atom below the crystal."]}, "run_times": {"this_property": ["Our DFT code, r²SCAN+rVV10 single point with electric field gradients (5 atoms, 2,880 k-points): 84 s on 4 vCPUs (Intel Xeon).", "Our DFT code, r²SCAN+rVV10 single point with electric field gradients on a coarser k-mesh as a check (5 atoms, 1,440 k-points): 39 s on 4 vCPUs (Intel Xeon).", "Our DFT code, r²SCAN+rVV10 single point (5 atoms, 648 k-points): 24 s on 4 vCPUs (AMD EPYC).", "Together these used 9.8 vCPU-minutes."]}}